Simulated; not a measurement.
{"formula": "Cs2ReF6", "space_group": "P-3m1", "property": "effective masses", "method": {"name": "r²SCAN without spin–orbit coupling or phonons, as the bare bands' conductivity masses, averaged over each edge's carriers at 300 K", "program": "The DFT code and BoltzTraP2 26.3.1"}, "notes": ["A carrier's mass is the harmonic mean over directions.", "The distance to the next band is the least at one k-point, among the states within 0.1 eV of the edge.", "The masses are averaged over magnetic domains.", "Spin–orbit coupling on its heavy atoms can change the masses markedly.", "The moments are held in their order, which a real crystal may have lost at 300 K. Another order, even of nearly the same energy, can halve or double a heavy mass.", "Values are capped at 50 mₑ. A heavier mass is only rough, and the interpolation's noise can make it far too light.", "The remaining notes are on the crystal's structure and ground state.", "With spin–orbit coupling a gap in r²SCAN is usually too narrow, so it needn't be nearer the real one than the gap without.", "The magnetic orders were compared without spin–orbit coupling, which is strong on Re, and can change which is lowest.", "r²SCAN can choose the wrong magnetic order, or give one to a crystal that really has none."], "caution": "Some of these results are doubtful; see the notes after them.", "values": {"electron_mass_mₑ": "over 50", "electron_masses_by_direction_mₑ": {"in the ab plane": 39, "along c": "over 50"}, "electron_density_of_states_mass_mₑ": 22, "effective_density_of_conduction_states_at_300_K_per_cm3": 2.7e+21, "distance_to_the_next_conduction_band_of_its_spin_eV": 0.01, "hole_mass_mₑ": "over 50", "hole_masses_by_direction_mₑ": {"in the ab plane": "over 50", "along c": "over 50"}, "hole_density_of_states_mass_mₑ": 33, "effective_density_of_valence_states_at_300_K_per_cm3": 4.7e+21, "distance_to_the_next_valence_band_of_its_spin_eV": 0.0}, "structure": {"cell": {"a": 6.298, "c": 4.961}, "sites": [["Cs", "2d", "1/3", "2/3", 0.2969], ["Re", "1a", 0, 0, 0], ["F", "6i", 0.1511, 0.8489, 0.7841]], "relaxed_in": "r²SCAN", "starting_structure": "a calculated one from the Materials Project"}, "ground_state": {"method": "r²SCAN", "program": "dft", "energy_above_hull_meV_per_atom": 0, "magnetic_order": "antiferromagnetic"}, "notes_on_the_results": {"notes": ["Electrons: 38.7 mₑ in the ab plane and 280 along c, with a harmonic mean of 54. Their density-of-states mass, with all bands and valleys, is 22.4 mₑ. At the edge's own wavevector, the next band of its spin lies 0.04 eV higher. Among the states within 0.1 eV of the edge, that vertical distance falls to about 0.01 eV.", "Holes: 56 mₑ in the ab plane and 680 along c, with a harmonic mean of 81. Their density-of-states mass, with all bands and valleys, is 32.9 mₑ. At the edge's own wavevector, the next band of its spin lies 0.05 eV lower. Among the states within 0.1 eV of the edge, that vertical distance falls to zero.", "The magnetic cell is twice as large as the crystal's primitive cell. That folds the bands, so the next band can be the same one, brought from another wavevector.", "A check of the slopes at some points suggests that the interpolation makes the electrons about 9% too heavy.", "The remaining notes are on the crystal's structure and ground state.", "Without a U, the gap in r²SCAN of a compound with moments on an open d shell can be several times too narrow."], "on_the_method": {"known_error": "We have no test on magnets or on bands as narrow as its electrons' and holes', whose masses depend strongly on the functional, and whose real carriers often hop as small polarons."}}, "run_times": {"this_property": ["r²SCAN single point with band energies, 5 runs (18 atoms, 144 k-points, spin-polarised): from 16 s (bands at 1 k-point) to 63 s (bands at 320 k-points) on 16 vCPUs (AMD EPYC), summing to 3.1 min.", "BoltzTraP2, band interpolation and Boltzmann transport (18 atoms, 12 bands, 119 irreducible k-points): 6 s on 4 vCPUs (AMD EPYC).", "Together these used 50 vCPU-minutes."]}}